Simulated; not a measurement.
{"formula": "BiNi2InO6", "space_group": "R3", "property": "band gap and magnetic moments under pressure", "method": {"name": "r²SCAN+U (U = 2.4 eV on Ni), from cells of slightly less and more volume with the shape and atoms relaxed, at 0 K", "program": "dft", "known_error": "In our tests of r²SCAN on nine mostly stiff crystals without moments, the gap's dE/d ln V was on average 1.0 eV from the measured one and its dE/dP 7 meV per GPa, though a soft crystal's error per GPa can be many times that, and those tests say nothing of a magnet's slopes."}, "notes": ["The slopes leave out spin–orbit coupling, which can change them.", "The remaining notes are on the crystal's structure and ground state.", "In our tests on oxides of divalent Mn or Ni, the gap in r²SCAN with a U was mostly too narrow, by up to 1.8 eV.", "r²SCAN+U can choose the wrong magnetic order, or give one to a crystal that really has none."], "caution": "Some of these results are doubtful; see the notes after them.", "values": {"gap_slope_with_pressure_meV_per_GPa": 0.6, "gap_slope_with_log_volume_eV": -0.1, "least_direct_gap_slope_with_log_volume_eV": -0.51, "log_moment_slope_with_log_volume": 0.1, "hydrostatic_bulk_modulus_GPa": 163}, "structure": {"cell": {"a": 5.318, "c": 14.183}, "sites": [["Bi", "3a", 0, 0, 0], ["Ni", "3a", 0, 0, 0.2054], ["Ni", "3a", 0, 0, 0.7039], ["In", "3a", 0, 0, 0.494], ["O", "9b", 0.0382, 0.3579, 0.2731], ["O", "9b", 0.0477, 0.688, 0.7716]], "relaxed_in": "r²SCAN+U (U = 2.4 eV on Ni)", "starting_structure": "a calculated one from the Alexandria database"}, "ground_state": {"method": "r²SCAN+U", "program": "dft", "energy_above_hull_meV_per_atom": 0, "band_gap_eV": 0.69, "band_gap_with_spin_orbit_eV": 0.7, "magnetic_order": "ferrimagnetic"}, "notes_on_the_results": {"notes": ["With 2% less and more volume (steps of 0.02 in ln V), and the shape and atoms relaxed, in the same magnetic order, the pressure changes by +3.40 and −3.13 GPa, which is a bulk modulus of 163 GPa. Each 1% of volume changes a by 0.27% and c by 0.47%.", "The r²SCAN+U gap changes by −1 meV when squeezed and by −5 meV when stretched, so dE/d ln V is −0.10 eV and dE/dP is 0.6 meV per GPa. The two sides differ, so that slope is rough.", "The least direct gap changes by +7 meV when squeezed and by −13 meV when stretched, so its dE/d ln V is −0.51 eV and its dE/dP is 3.2 meV per GPa. The two sides differ, so that slope is rough.", "The integral of the spin density's size, which is 0.38 μB per atom, changes by −0.20% when squeezed and by +0.19% when stretched, so d ln m/d ln V is 0.10.", "A slope of under 1 eV in the volume is within the method's error, so even its sign is unsure.", "The remaining notes are on the crystal's structure and ground state.", "Its opposed Ni moments are equal, as in an antiferromagnet, and it counts as ferrimagnetic only because no symmetry relates their sites."]}, "run_times": {"this_property": ["r²SCAN+U relaxation in a fixed cell, 5 runs (10 atoms, 7×7×7 k-mesh, spin-polarised): from 16 s (1 step) to 33 s (4 steps) on 16 vCPUs (AMD EPYC), summing to 2.2 min.", "r²SCAN+U single point with band energies, 3 runs (10 atoms, 7×7×7 k-mesh, bands at 51 k-points, spin-polarised): 15 to 18 s each on 16 vCPUs (AMD EPYC), summing to 49 s.", "Together these used 48 vCPU-minutes."]}}